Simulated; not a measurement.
{"formula": "ZrO2", "space_group": "Pca2_1", "property": "a dopant's or impurity's charge states, levels and formation energy", "of": {"defect": "Sr on Zr's site"}, "series": ["Guests on Zr's site in ZrO2 (Pca2_1)", "Sr on Zr's site in different crystals"], "results": {"r²SCAN": {"method": {"name": "r²SCAN supercell at one k-point, searched from several starting structures in PBEsol, corrected for its size, and set against HSE06's band edges, with the energies of the states that are stable or nearly so from a larger supercell of 192 atoms", "program": "VASP 6.6.1 for the supercells and the alignment of the band edges, and our DFT code for the host's permittivities, gap in HSE06 and competing phases, with our own scripts for the search, the relaxations and the size correction", "known_error": "As it's run here, against 16 measured levels of s and p elements on a site (12 in Si or Ge), this method was 0.09 eV off on average, or 7% of the gap (34% at worst), where guessing mid-gap is 31% off. That passed our mark. It gave no value for 2 more. The tests of the method as it's run here weren't blind: the calculation, and our rules for which values count, were refined after results on those cases had been seen, though nothing was fitted to them. Localised holes have come out as much as 0.8 eV too deep, which for Zn in Ga₂O₃ was 108% of the measured depth. Formation energies were checked only for 8 interstitial 3d metals in Si, and were 0.43 eV (16%) from measured ones on average, and mostly too low.", "formation_energies": "They are VASP's, all lowered by 0.03 eV, which is our DFT code's difference from it on single points at a charge of −2, each with its own elements. That is because VASP's PAW files here are lighter."}, "values": {"host_band_gap_in_HSE06_eV": 5.5, "stable_charges": [0, -1, -2], "further_charges_may_be_stable": true, "transition_levels": [{"charges": "0/-1", "above_valence_band_eV": null, "below_conduction_band_eV": null}, {"charges": "-1/-2", "rests_on": "the carrier's orbital in the distorted cell without it, which avoids self-interaction", "above_valence_band_eV": 1.19, "below_conduction_band_eV": 4.31, "kind": "hole localised at the defect"}], "formation_energy_with_fermi_level_at_valence_band_top_eV": {"0": 4.28, "-1": 5.14, "-2": 6.33}, "formation_energy_with_fermi_level_in_mid_gap_eV": 0.83, "growth_for_these_energies": {"favours_the_defect": "most", "chemical_potentials_from_elements_at_0_K_eV": {"Sr": -5.67, "Zr": -8.99}, "in_equilibrium_with": ["O₂ gas at 1000 K and 1 bar", "solid Sr₂Zr₇O₁₆ from the Materials Project"]}, "unpaired_electrons": {"0": 0, "-1": 1, "-2": 0}, "capture_of_a_carrier": {"charge_before": -1, "captures": "electron", "zero_phonon_line_eV": 4.31, "relaxation_energy_eV": 1.32, "mean_phonon_energy_meV": 66, "huang_rhys_factor": 20.1, "classical_barrier_to_nonradiative_capture_eV": 1.69, "emission_peak_if_radiative_eV": 2.99, "emission_width_at_300_K_eV": 0.75}}, "bader_charges": {"method": "Bader's partition of r²SCAN's density in our DFT code, on VASP's structures and spins, in units of e. They are usually much smaller than formal charges.", "by_the_cell's_charge": {"+2": {"guest": 1.61, "atom_that_it_replaces": 2.69, "nearest_neighbours": [{"element": "O", "count": 8, "mean_charge": -1.12, "in_the_perfect_crystal": -1.35}]}, "+1": {"guest": 1.6, "atom_that_it_replaces": 2.69, "nearest_neighbours": [{"element": "O", "count": 6, "mean_charge": -1.29, "in_the_perfect_crystal": -1.35}]}, "0": {"guest": 1.59, "atom_that_it_replaces": 2.69, "nearest_neighbours": [{"element": "O", "count": 6, "mean_charge": -1.34, "in_the_perfect_crystal": -1.35}]}, "−2": {"guest": 1.58, "atom_that_it_replaces": 2.69, "nearest_neighbours": [{"element": "O", "count": 7, "mean_charge": -1.34, "in_the_perfect_crystal": -1.35}]}}}, "second_code": {"method": "Our DFT code repeated the stable states in r²SCAN as single points on VASP's structures and spins, with its own PAW files and its own energies of the elements. It then searched each for a lower electronic state, with the spin free and the atoms held. The structures, the band edges, any change in a larger supercell and any hydrogen-like estimate are taken from the first calculation, so those aren't checked. For a localised carrier only the closed shell at its structure was repeated, since its energy is taken from that.", "levels_above_valence_band": {"(−1/−2)": {"VASP_eV": 1.19, "dft_eV": 1.17, "difference_as_percent_of_the_gap": -0.2}}, "formation_energy_from_the_elements_in_mid_gap": {"VASP_eV": 4.18, "dft_eV": 4.15, "difference_as_percent": -0.7}, "search_by_charge": {"+2": "It found no state more than 0.05 eV lower.", "+1": "It found no state more than 0.05 eV lower.", "0": "It found no state more than 0.05 eV lower.", "−2": "It found no state more than 0.05 eV lower."}}}, "HSE06": {"method": {"name": "HSE06 supercell at one k-point, with the atoms relaxed from where r²SCAN left them after a search in PBEsol, and corrected for its size, with r²SCAN's changes of energy in a larger supercell of 192 atoms", "program": "Our DFT code, after the semilocal runs in VASP 6.6.1, with our own scripts for the search, the relaxations and the size correction", "known_error": "As it's run here, against 18 measured levels of s and p elements on a site (13 in Si or Ge), this method was 0.08 eV off on average, or 9% of the gap (36% at worst), and mostly too high, where guessing mid-gap is 32% off. That passed our mark. The tests of the method as it's run here weren't blind: the calculation, and our rules for which values count, were refined after results on those cases had been seen, though nothing was fitted to them. It usually binds a localised hole less deeply than the study in r²SCAN does."}, "values": {"host_band_gap_eV": 5.53, "stable_charges": null, "transition_levels": [{"charges": "+1/0", "above_valence_band_eV": null, "below_conduction_band_eV": null}, {"charges": "0/-2", "above_valence_band_eV": 1.15, "below_conduction_band_eV": 4.37}]}}, "DD-RSH-CAM": {"method": {"name": "DD-RSH-CAM supercell at one k-point, with the atoms relaxed from where r²SCAN left them after a search in PBEsol, and corrected for its size, with r²SCAN's changes of energy in a larger supercell of 192 atoms", "program": "Our DFT code, after the semilocal runs in VASP 6.6.1, with our own scripts for the search, the relaxations and the size correction", "known_error": "As it's run here, against 16 measured levels of s and p elements on a site (13 in Si or Ge), this method was 0.10 eV off on average, or 10% of the gap (42% at worst), and mostly too high, where guessing mid-gap is 31% off. That passed our mark. It gave no value for 2 more. The tests of the method as it's run here weren't blind: the calculation, and our rules for which values count, were refined after results on those cases had been seen, though nothing was fitted to them. Localised holes have come out over 1 eV too deep, which for Li in MgO is over 150% of the measured depth."}, "values": {"host_band_gap_eV": 6.48, "stable_charges": null, "transition_levels": [{"charges": "+1/0", "above_valence_band_eV": null, "below_conduction_band_eV": null}, {"charges": "0/-2", "above_valence_band_eV": 1.81, "below_conduction_band_eV": 4.67}]}}}, "agreement": "This defect has no settled list of stable charges in HSE06 or DD-RSH-CAM, so the functionals aren't compared on those, or on whether it has donor or acceptor levels. The one level that can be compared is (0/−2): HSE06 and DD-RSH-CAM put it 21% and 28% of the way up their gaps, and differ by 7% of the gap. Levels that aren't settled in r²SCAN, HSE06 and DD-RSH-CAM are left out of this comparison, and may differ more. These results aren't independent: the hybrids start from r²SCAN's structures and spins, or from each other's, and try no other charge, and r²SCAN takes HSE06's band edges.", "formation_energy_from_the_elements_in_mid_gap": {"about": "The guest comes from its element at 0 K, and any atom that it replaces returns to its own, so no compound limits their chemical potentials. The Fermi level is in the middle of HSE06's gap, and each method has its own lowest charge there. The elements have r²SCAN's structures and magnetic orders in each method, but for weak moments and moves worth under 0.05 eV, and any change that r²SCAN found in a larger supercell is added in each. Unless it's noted otherwise, the r²SCAN and rev-vdW-DF2 values are VASP's, shifted by our DFT code's difference from it on single points in r²SCAN. The HSE06 value comes from the same code and supercells as its levels, with no dispersion forces. The rev-vdW-DF2 value comes from single points in VASP on r²SCAN's structures and spins, at each charge within 0.5 eV of the lowest in r²SCAN. HSE06's and rev-vdW-DF2's formation energies haven't been checked against measurements. HSE06's value rests on elemental Zr, and a hybrid is poorly suited to a metal with partly filled d bands.", "r²SCAN": {"program": "VASP, shifted towards our DFT code", "charge": -2, "energy_eV": 4.15}, "HSE06": {"program": "our DFT code", "charge": -2, "energy_eV": 4.23, "by_charge_with_fermi_level_at_valence_band_top_eV": {"0": 7.45, "−2": 9.76}}, "rev-vdW-DF2": {"program": "VASP, shifted towards our DFT code", "charge": -2, "energy_eV": 3.63}, "agreement": {"on_the_sign": "they agree", "spread_eV": 0.6, "spread_as_percent_of_the_mean_size": 15}}, "explaining_quantities": {"about": "These are for the first supercell, and the charges that came out stable, except those whose energy is only an estimate. Each functional relaxes from the last one's structure, and stops once it's predicted to gain under 8 meV more (16 in r²SCAN, after its first step), so distances may be a few hundredths of an Å off its own minimum, or still the last one's. One k-point can split bonds that should be equal, by as much as 6% for a soft centre in a narrow gap, and so a splitting of that size doesn't show a real distortion. A guest's move off its site may be false too. Orbitals are Kohn–Sham ones at the supercell's one k-point, which misses the band edges, and count from that functional's own valence-band top with no correction for the cell's charge, so they aren't transition levels. The nearest atoms needn't all be bonded.", "host_band_edges_on_r²SCAN's_structure_with_the_mean_potentials_aligned": {"r²SCAN": {"valence_band_top_eV": 0.0, "conduction_band_bottom_eV": 4.39}, "HSE06": {"valence_band_top_eV": -0.73, "conduction_band_bottom_eV": 4.77}}, "host_static_permittivity_in_r²SCAN_principal_values": [21.9, 27.6, 28.1], "r²SCAN": {"moments_and_shares": "within VASP's atomic spheres", "nearest_atoms_of_the_replaced_atom_Å": {"O": [2.04, 2.13, 2.14, 2.16, 2.16, 2.26, 2.26]}, "by_charge": {"+2": {"is_settled": false, "nearest_atoms_Å": {"O": [2.26, 2.41, 2.42, 2.44, 2.47, 2.49, 2.51, 2.74]}, "guest_off_its_site_Å": 0.26, "largest_move_of_a_host_atom_Å": 1.55, "the_cell's_moment_μB": 0, "highest_filled_orbital": {"eV": -0.09, "percent_on_the_guest": 0}, "lowest_empty_orbital": {"eV": 2.19, "percent_on_the_guest": 3}}, "+1": {"is_settled": false, "nearest_atoms_Å": {"O": [2.25, 2.33, 2.39, 2.42, 2.43, 2.44, 2.88]}, "guest_off_its_site_Å": 0.08, "largest_move_of_a_host_atom_Å": 0.81, "the_cell's_moment_μB": 1, "moment_on_the_guest_μB": 0.0, "highest_filled_orbital": {"eV": -0.05, "percent_on_the_guest": 1}, "lowest_empty_orbital": {"eV": 0.56, "percent_on_the_guest": 1}}, "0": {"nearest_atoms_Å": {"O": [2.25, 2.33, 2.38, 2.4, 2.44, 2.45, 2.93]}, "guest_off_its_site_Å": 0.08, "largest_move_of_a_host_atom_Å": 0.84, "the_cell's_moment_μB": 0, "highest_filled_orbital": {"eV": -0.03, "percent_on_the_guest": 0}, "lowest_empty_orbital": {"eV": 3.28, "percent_on_the_guest": 2}}, "-1": {"nearest_atoms_Å": {"O": [2.31, 2.33, 2.39, 2.43, 2.44, 2.46, 2.47]}, "guest_off_its_site_Å": 0.14, "largest_move_of_a_host_atom_Å": 0.45, "percent_of_the_trapped_carrier_on_the_guest": 7}, "-2": {"no_atom_moved_in_this_functional": true, "nearest_atoms_Å": {"O": [2.25, 2.32, 2.4, 2.42, 2.45, 2.46, 2.46]}, "guest_off_its_site_Å": 0.1, "largest_move_of_a_host_atom_Å": 0.33, "the_cell's_moment_μB": 0, "highest_filled_orbital": {"eV": 0.01, "percent_on_the_guest": 1}, "lowest_empty_orbital": {"eV": 4.47, "percent_on_the_guest": 0}}}}, "HSE06": {"moments_and_shares": "Hirshfeld's and Voronoi's, in our DFT code", "nearest_atoms_of_the_replaced_atom_Å": {"O": [2.04, 2.13, 2.13, 2.15, 2.16, 2.26, 2.29]}, "by_charge": {"+2": {"is_settled": false, "nearest_atoms_Å": {"O": [2.25, 2.41, 2.43, 2.46, 2.46, 2.48, 2.51, 2.73]}, "guest_off_its_site_Å": 0.26, "largest_move_of_a_host_atom_Å": 1.56, "the_cell's_moment_μB": 0, "highest_filled_orbital": {"eV": -0.09, "percent_on_the_guest": 0}, "lowest_empty_orbital": {"eV": 4.77, "percent_on_the_guest": 2}}, "+1": {"is_settled": false, "nearest_atoms_Å": {"O": [2.26, 2.33, 2.39, 2.42, 2.43, 2.45, 2.96]}, "guest_off_its_site_Å": 0.08, "largest_move_of_a_host_atom_Å": 0.86, "the_cell's_moment_μB": 1, "moment_on_the_guest_μB": 0.01, "highest_filled_orbital": {"eV": -0.06, "percent_on_the_guest": 0}, "lowest_empty_orbital": {"eV": 2.11, "percent_on_the_guest": 1}}, "0": {"is_settled": false, "nearest_atoms_Å": {"O": [2.26, 2.32, 2.39, 2.41, 2.44, 2.46, 2.99]}, "guest_off_its_site_Å": 0.08, "largest_move_of_a_host_atom_Å": 0.86, "the_cell's_moment_μB": 0, "highest_filled_orbital": {"eV": -0.03, "percent_on_the_guest": 0}, "lowest_empty_orbital": {"eV": 5.04, "percent_on_the_guest": 2}}, "-2": {"is_settled": false, "nearest_atoms_Å": {"O": [2.27, 2.33, 2.41, 2.42, 2.45, 2.46, 2.47]}, "guest_off_its_site_Å": 0.1, "largest_move_of_a_host_atom_Å": 0.33, "the_cell's_moment_μB": 0, "highest_filled_orbital": {"eV": -0.02, "percent_on_the_guest": 0}, "lowest_empty_orbital": {"eV": 5.6, "percent_on_the_guest": 0}}}}, "DD-RSH-CAM": {"moments_and_shares": "Hirshfeld's and Voronoi's, in our DFT code", "nearest_atoms_of_the_replaced_atom_Å": {"O": [2.04, 2.12, 2.12, 2.13, 2.17, 2.26, 2.32]}, "by_charge": {"+2": {"is_settled": false, "nearest_atoms_Å": {"O": [2.26, 2.4, 2.45, 2.45, 2.48, 2.48, 2.52, 2.72]}, "guest_off_its_site_Å": 0.24, "largest_move_of_a_host_atom_Å": 1.57, "the_cell's_moment_μB": 0, "highest_filled_orbital": {"eV": -0.07, "percent_on_the_guest": 0}, "lowest_empty_orbital": {"eV": 5.96, "percent_on_the_guest": 2}}, "+1": {"is_settled": false, "nearest_atoms_Å": {"O": [2.26, 2.32, 2.38, 2.42, 2.44, 2.44, 3.0]}, "guest_off_its_site_Å": 0.08, "largest_move_of_a_host_atom_Å": 0.9, "the_cell's_moment_μB": 1, "moment_on_the_guest_μB": 0.01, "highest_filled_orbital": {"eV": -0.06, "percent_on_the_guest": 0}, "lowest_empty_orbital": {"eV": 3.5, "percent_on_the_guest": 2}}, "0": {"is_settled": false, "nearest_atoms_Å": {"O": [2.26, 2.31, 2.37, 2.4, 2.44, 2.47, 3.02]}, "guest_off_its_site_Å": 0.08, "largest_move_of_a_host_atom_Å": 0.9, "the_cell's_moment_μB": 0, "highest_filled_orbital": {"eV": -0.01, "percent_on_the_guest": 0}, "lowest_empty_orbital": {"eV": 6.18, "percent_on_the_guest": 2}}, "-2": {"is_settled": false, "nearest_atoms_Å": {"O": [2.27, 2.33, 2.41, 2.43, 2.44, 2.47, 2.49]}, "guest_off_its_site_Å": 0.11, "largest_move_of_a_host_atom_Å": 0.34, "the_cell's_moment_μB": 0, "highest_filled_orbital": {"eV": -0.01, "percent_on_the_guest": 0}, "lowest_empty_orbital": {"eV": 6.55, "percent_on_the_guest": 0}}}}}, "structure": {"host": {"relaxed_in": "r²SCAN", "relaxed_by": "our DFT code", "cell": {"a": 5.286, "b": 5.072, "c": 5.097}, "sites": [["Zr", "4a", 0.0306, 0.2335, 0], ["O", "4a", 0.1342, 0.4323, 0.3583], ["O", "4a", 0.2294, 0.9637, 0.7512]], "starting_structure": "a calculated one from the Materials Project"}, "defect_in_r²SCAN": {"supercell_vectors_Å": [[10.572, 0.0, 0.0], [5.286, -10.144, 0.0], [5.286, 0.0, -10.195]], "the_16_nearest_atoms_from_the_guest_by_charge_Å": {"+2, not settled": [["O", -1.34, -1.28, 1.31], ["O", -1.5, -1.26, -1.41], ["O", 0.91, 0.99, 2.01], ["O", 0.82, 2.09, -0.95], ["O", 1.49, -1.5, 1.27], ["O", 1.4, -1.5, -1.41], ["O", 2.0, 1.22, -0.91], ["O", -1.69, 1.48, 1.58], ["O", -3.14, 0.88, -0.79], ["Zr", -0.09, -2.46, 2.48], ["O", 0.78, 0.86, -3.3], ["Zr", -2.45, -2.54, -0.05], ["Zr", -0.07, -2.43, -2.57], ["Zr", 2.52, -0.12, 2.51], ["O", -0.63, -3.47, -0.78], ["Zr", -0.08, 2.62, 2.55]], "+1, not settled": [["O", -1.06, 1.78, -0.88], ["O", -1.5, -1.16, 1.36], ["O", 1.26, -1.51, -1.36], ["O", 0.82, 1.15, 1.97], ["O", 1.31, -1.51, 1.38], ["O", -1.68, -1.18, -1.33], ["O", 2.57, 1.03, -0.79], ["O", -1.99, 1.56, 1.78], ["O", 0.61, 0.91, -3.15], ["Zr", -0.3, -2.41, -2.51], ["Zr", 2.36, -0.17, 2.61], ["Zr", -0.32, -2.43, 2.55], ["Zr", 2.64, -2.42, 0.0], ["Zr", 2.42, -0.18, -2.67], ["O", -0.83, -3.44, -0.68], ["Zr", -2.62, -2.48, 0.01]], "0": [["O", -1.06, 1.77, -0.9], ["O", -1.49, -1.17, 1.35], ["O", 0.69, 1.05, 2.03], ["O", 1.26, -1.5, -1.38], ["O", 1.34, -1.51, 1.37], ["O", -1.68, -1.18, -1.34], ["O", 2.61, 1.05, -0.82], ["O", -2.05, 1.57, 1.76], ["O", 0.62, 0.91, -3.17], ["Zr", 2.34, -0.07, 2.57], ["Zr", -0.3, -2.41, -2.52], ["Zr", -0.3, -2.42, 2.54], ["Zr", 2.65, -2.42, -0.01], ["Zr", -2.61, -2.48, 0.01], ["O", -0.82, -3.44, -0.7], ["Zr", 2.42, -0.18, -2.68]], "-1": [["O", -0.79, 2.04, -0.73], ["O", -1.45, -1.21, 1.36], ["O", 1.99, 1.0, -0.86], ["O", 0.69, 0.93, 2.14], ["O", -1.61, -1.22, -1.38], ["O", 1.38, -1.53, 1.34], ["O", 1.27, -1.61, -1.37], ["O", -1.98, 1.56, 1.78], ["O", 0.62, 0.9, -3.27], ["Zr", 2.39, -0.12, 2.56], ["O", -3.33, 0.87, -0.7], ["Zr", 2.42, -0.12, -2.56], ["Zr", -0.25, -2.46, 2.53], ["Zr", -0.23, -2.44, -2.55], ["Zr", -2.58, -2.47, -0.01], ["O", -0.76, -3.47, -0.73]], "-2": [["O", -0.88, 1.89, -0.87], ["O", -1.46, -1.18, 1.35], ["O", 1.97, 1.05, -0.89], ["O", 0.69, 0.98, 2.11], ["O", 1.26, -1.56, -1.4], ["O", 1.38, -1.52, 1.35], ["O", -1.64, -1.19, -1.39], ["O", -1.99, 1.6, 1.75], ["Zr", 2.38, -0.07, 2.54], ["Zr", -0.26, -2.43, 2.52], ["Zr", 2.38, -0.06, -2.59], ["Zr", -0.25, -2.4, -2.57], ["O", 0.61, 0.97, -3.34], ["Zr", -2.6, -2.44, -0.02], ["Zr", 2.69, -2.39, -0.05], ["O", -0.8, -3.44, -0.74]]}}}, "notes": {"on all the methods": ["Charges from +2 to −2 were calculated, in a supercell of 96 atoms whose images lie 10.6 Å apart. There, at one mean-value k-point, away from Γ, VASP relaxed 107 defect structures with PBEsol, and then, with r²SCAN, the best at each charge that the defect held. A relaxation stops, often at its first step in the second functional, once it is predicted to gain under 4 meV more in the first or 8 meV in the second (16 after its first step), and that gain is counted. One that runs out of steps may have up to 50 meV left. The size correction (after Kumagai and Oba) uses a static permittivity of 22 to 28 by axis. Of the structures in PBEsol, 44 began from random distortions, at charges of +2, +1, 0, −1 and −2, and 31 of these came to no usable end. Where PBEsol left other forms near the best there, the lowest few were relaxed in r²SCAN too. Last, seven in PBEsol began from the best structure of a nearby charge. That stage, with its finds carried to nearby charges, lowered the first supercell's own state by 0.14 eV at +1 and 0.33 eV at 0.", "This Sr has no valence electron left to give once the defect's charge is −2, so at 0 and +2 the further holes are on the host's atoms.", "Only the nearest neighbours are listed, so longer bonds may be left out.", "Every value leaves out spin–orbit coupling, which in r²SCAN hardly changes the host's gap.", "The host was relaxed with its symmetry kept. On a coarser k-mesh that both codes took, VASP's gap with the supercell's PAW files differs from our DFT code's in HSE06 by +0.004 eV (+0.1%), and in DD-RSH-CAM by +0.013 eV (+0.2%).", "DD-RSH-CAM's share of exact exchange comes from the electronic permittivity in r²SCAN, and wasn't made self-consistent. Fitted to the screening in the random-phase approximation on r²SCAN's bands, its inverse range is 1.49 Å⁻¹.", "The search can still miss a lower structure. In 91 settled defects of a random sample, twelve further random starting structures at each charge that they held lowered the least energy at some Fermi level by over 0.1 eV in 11, in r²SCAN's first supercell. The median of those falls was 0.4 eV (17% of the gap), and the largest 1.9 eV. Counting unstable charges too, 27 of 424 states fell by over 0.1 eV. This record's values include no such further random structures.", "At a charge of +1 and 0, the stage with random starts replaced the search's earlier state, for a gain of under 0.5 eV. That earlier state didn't go on to any larger supercell or hybrid, where it could be the lower. ", "To scale any error here, 0.1 eV is 1.8% of this crystal's gap in HSE06. The tests and other runs of ours that the methods' notes cite mostly used earlier builds of the programs."], "on r²SCAN": ["Aligned by the mean electrostatic potential, HSE06's valence-band top lies 0.73 eV below r²SCAN's, and its conduction-band bottom 0.38 eV above r²SCAN's, whose gap is 4.39 eV with the supercell's settings. Unless it is said below, a deep level stays put while those edges move, so its depth changes by that edge's shift.", "With r²SCAN, VASP also relaxed the states that are stable or nearly so in a larger supercell, of 192 atoms whose images lie 14.4 Å apart, and corrected them likewise. That changed their energies by +0.15 eV at +2, −0.05 eV at +1, −0.07 eV at 0, −0.03 eV at −1, −0.01 eV at −1 with the hole trapped and −0.06 eV at −2. The results include those changes, while the structures and the relaxation that follows a capture are the first cell's. Any other charge takes the change of the nearest one that was repeated without a trapped carrier. Counting from the valence-band top, the first cell alone gave (+2/+1) at 0.57 eV; (+1/−1) unsettled at 0.80 eV; (−1/−2) at 1.24 eV. Not all of that is settled. A still larger cell might move (+2/+1) by up to as much again, either way.", "The level (0/−1) isn't settled, since if the localised hole comes out too deep, it comes out too near the valence band. The crossing (0/−2) doesn't depend on that, and lies 1.02 eV above the valence-band top. At the level (−1/−2) the hole is localised on a pair of O that were 2.43 Å apart. Its energy is taken from the orbital that it empties, in the distorted cell with that orbital filled, since r²SCAN would spread it out, and moves with the valence-band top from r²SCAN to HSE06.", "At a charge of −2, it has 7 O at 2.25 to 2.46 Å, where Zr had 7 O at 2.04 to 2.27 Å. At a charge of 0, it has 6 O at 2.25 to 2.45 Å, where Zr had 7 O at 2.04 to 2.27 Å (of which 1 O is now 2.93 Å away), and one O atom has moved 0.8 Å away from the defect's site, and two O have formed a bond of 1.51 Å. At a charge of +1, with one unpaired electron and 76% of the atoms' spin on two O, it has 6 O at 2.25 to 2.44 Å, where Zr had 7 O at 2.04 to 2.27 Å (of which 1 O is now 2.88 Å away), and one O atom has moved 0.8 Å away from the defect's site, and two O have formed a bond of 1.50 Å. At a charge of +2, it has 8 O at 2.26 to 2.74 Å, where Zr had 7 O at 2.04 to 2.27 Å, and lies 0.3 Å off the site, and one O atom has moved 1.6 Å off its site, and two O have formed a bond of 1.46 Å. At a charge of −1 the defect has the localised hole. It is shared by two O, which close from 2.43 to 2.12 Å and hold 52% and 26% of its orbital.", "At a charge of −1 the defect can capture an electron from the conduction-band bottom, which frees 4.31 eV. The atoms then move, by 2.5 amu^½ Å in mass-weighted distance, and give 1.32 eV to phonons, so the emission peaks at 2.99 eV. Of that relaxation, 0.27 eV is the correction for the cell's size, mostly for the ions' polarisation beyond it. The motion and its forces are only those within the cell. By the forces that set off that motion, the phonons' mean energy is 66 meV, and so the Huang–Rhys factor is 20. That makes the band 0.70 eV wide at half its height in the cold, and 0.75 eV at 300 K. The two states' parabolas cross 1.7 eV up, which is the classical barrier to capture without light. Any error in HSE06's gap passes into these energies. Stiff modes rule the phonons' mean energy, so the Huang–Rhys factor is a lower bound. The electron is taken from its band's edge, though by this method it first traps itself in this crystal, by perhaps 0.28 eV, which would lower the zero-phonon line by as much. In our tests of an earlier version of this method in GaN, emission peaks were 0.15 to 0.9 eV too low, or 4 to 26% of its gap.", "At a charge of +1, but for the move of the valence-band top to HSE06's, holes are bound hardly more deeply than in the perfect crystal, if at all, and may lie on the host. So that charge isn't counted. At a charge of +2, some of the holes are in a bond between the host's own O atoms. In r²SCAN the lowest such bond that we found in the perfect crystal, calculated likewise, has its own level (+2/0) 0.56 eV above the valence-band top. The defect's state in r²SCAN lies about as low as it would with such holes in such bonds far away, so they are taken as the host's, and that method counts no charge from +2 up. By this method a hole also traps itself in the perfect crystal, by 0.52 eV, so no more than the rest of its depth binds it to the defect. Whether a charge more positive than 0 is stable isn't known, since that turns on an energy that this method can't give.", "These numbers aren't settled, and are only for information. With the Fermi level at the valence-band top, the formation energy came out at 3.13 eV at a charge of +2 and 3.50 eV at +1. Counted from the valence-band top, the runs put the level (+2/+1) at 0.37 eV, the level (+1/0) at 0.78 eV and the level (0/−1) at 0.86 eV.", "O₂ is taken as no richer than at 1000 K and 1 bar, and all else is at 0 K. With the Fermi level less than 2.34 eV below the conduction-band bottom its energy is below zero, so it would form until it had pushed the Fermi level back.", "The charge −1 is stable by only 0.16 eV, which is within this method's error, so it may not be stable at all. HSE06 often makes so wide a gap too narrow, by a few tenths of an eV or, in the widest, by over 2 eV, so levels may lie further from one edge or both than is given, and one just inside the true gap may be missed. The edges' error also passes into the formation energies of charged states, and of those with a shallow or localised carrier.", "The chemical potentials rest on energies at 0 K in r²SCAN, by our DFT code, of the elements, the host and any competing phases, each relaxed within its symmetry and searched for lower magnetic states in small cells. Those phases were picked from lists of known and predicted crystals by earlier calculations and learned potentials' estimates, so one may have been missed. Unmeasured cells that seem to be only the host with a little of the guest weren't counted.", "The potentials depend on a compound of which our lists have no measured structure. If it isn't really so stable, the defect would usually cost less.", "By these energies, which may misrank them, this crystal lies at least 17 meV per atom above another form of its formula. Competing phases that are at least four fifths that formula were raised by as much for that part of their atoms, or that difference would count many times over.", "Between the charges +2 and +1 this Sr's Bader charge changes by only 0.01 e, so the carriers that make that difference probably lie mostly on the host's atoms.", "Between the charges +1 and 0 this Sr's Bader charge changes by only 0.01 e, so the carriers that make that difference probably lie mostly on the host's atoms.", "Between the charges 0 and −2 this Sr's Bader charge changes by only 0.01 e, so the carriers that make that difference probably lie mostly on the host's atoms."], "on HSE06": ["Our DFT code then relaxed the perfect cell and six of the defect's structures in HSE06, on the same lattice. The perfect cell's atoms moved by up to 0.02 Å, which gained 0.05 eV, and the defect's structures were given the same moves beforehand. The valence-band top and the gap of 5.53 eV are HSE06's by our DFT code for the crystal's own cell, whose atoms were relaxed likewise, but on a k-mesh and with its symmetry kept. That widened the gap by 0.03 eV.", "The study in r²SCAN has these doubts. At a charge of +1, but for the move of the valence-band top to HSE06's, holes are bound hardly more deeply than in the perfect crystal, if at all, and may lie on the host. So that charge isn't counted. At a charge of +2, some of the holes are in a bond between the host's own O atoms. In r²SCAN the lowest such bond that we found in the perfect crystal, calculated likewise, has its own level (+2/0) 0.56 eV above the valence-band top. The defect's state in r²SCAN lies about as low as it would with such holes in such bonds far away, so they are taken as the host's, and that method counts no charge from +2 up. By this method a hole also traps itself in the perfect crystal, by 0.52 eV, so no more than the rest of its depth binds it to the defect. Whether a charge more positive than 0 is stable isn't known, since that turns on an energy that this method can't give. The hybrid started only from its structures, so a level beside a charge of +1 isn't settled here either.", "At a charge of +2, some of the holes are in a bond between the host's own O atoms. In HSE06 the lowest such bond that we found in the perfect crystal, calculated likewise, has its own level (+2/0) 0.73 eV above the valence-band top. The defect's state in HSE06 lies 0.10 eV higher than it would with such holes in such bonds far away, so they are taken as the host's, and that method counts no charge from +2 up. Whether a charge more positive than +1 is stable isn't known.", "At each structure's end our DFT code searched for a lower electronic state, with the net spin free. The atoms were held in that search, so it can miss a state that is lower only once they have moved. For the states that count it found none more than 0.03 eV lower.", "With r²SCAN, VASP also relaxed the states that are stable or nearly so in a larger supercell, of 192 atoms whose images lie 14.4 Å apart, and corrected them likewise. That changed their energies by +0.15 eV at +2, −0.05 eV at +1, −0.07 eV at 0, −0.01 eV at −1 and −0.06 eV at −2. HSE06 wasn't run in that cell, and its energies at those charges are given the same changes. A still larger cell might move a level by up to as much again, either way. Any other charge takes the change of the nearest one that was repeated without a trapped carrier. Where its own hole is spread and not trapped, that state takes the change of the one without it.", "As the Fermi level rises through the gap, the defect's charge seems to go from +2 to +1, then 0, then −2. (+2/+1) isn't settled, and came out 0.64 eV above the valence-band top and 4.88 eV below the conduction-band bottom. (+1/0) isn't settled, and came out 0.71 eV above the valence-band top and 4.82 eV below the conduction-band bottom. (0/−2) lies 1.15 eV above the valence-band top and 4.37 eV below the conduction-band bottom. It takes more than one electron at once (negative U), and there the charge −1 lies 0.16 eV higher.", "Counting from the valence-band top, the study from r²SCAN's energies, in HSE06's gap of 5.50 eV on r²SCAN's structure, has (+2/+1) at 0.37 eV; (+1/0) at 0.78 eV; (0/−1) unsettled at 0.86 eV; (−1/−2) at 1.19 eV. That study's energy at a charge of −1 isn't plain r²SCAN's, whose self-interaction tends to spread a carrier. The trapped hole's energy is taken from its orbital, as calculated in the same structure without that carrier. Not all of that study's levels are settled.", "At a charge of −2, it has 7 O at 2.27 to 2.47 Å, where Zr had 7 O at 2.04 to 2.29 Å. At a charge of 0, it has 6 O at 2.26 to 2.46 Å, where Zr had 7 O at 2.04 to 2.29 Å (of which 1 O is now 2.99 Å away), and one O atom has moved 0.9 Å away from the defect's site, and two O have formed a bond of 1.47 Å. At a charge of +1, with one unpaired electron and 88% of the atoms' spin on two O, it has 6 O at 2.26 to 2.45 Å, where Zr had 7 O at 2.04 to 2.29 Å (of which 1 O is now 2.96 Å away), and one O atom has moved 0.9 Å away from the defect's site, and two O have formed a bond of 1.46 Å. At a charge of +2, it has 8 O at 2.25 to 2.73 Å, where Zr had 7 O at 2.04 to 2.29 Å, and lies 0.3 Å off the site, and one O atom has moved 1.6 Å off its site, and two O have formed a bond of 1.40 Å.", "The defect's own relaxation in HSE06 gained 0.22 eV at +2, 0.08 eV at +1, 0.05 eV at 0, 0.03 eV at −1 and 0.01 eV at −2. With self-interaction taken out, the study in r²SCAN traps a hole 1.19 eV from the valence-band top, at a charge of −1. Methods can differ by half an eV or more on such a carrier, even on one structure.", "The following capture's numbers are only for information, and aren't settled, since one of its two states isn't counted as stable. At a charge of 0 the defect can capture an electron from the conduction-band bottom, which frees 4.21 eV. The atoms then move, by 6.6 amu^½ Å in mass-weighted distance, and give 4.00 eV to phonons, so the emission peaks at 0.21 eV. Of that relaxation, 0.25 eV is the correction for the cell's size, mostly for the ions' polarisation beyond it. The motion and its forces are only those within the cell. By the forces that set off that motion, the phonons' mean energy is 62 meV, and so the Huang–Rhys factor is 65. That makes the band 1.17 eV wide at half its height in the cold, and 1.28 eV at 300 K. The two states' parabolas cross 0.00 eV up, which is the classical barrier to capture without light. Any error in HSE06's gap passes into these energies. This capture is at the level (0/−1), 1.32 eV above the valence-band top and 4.21 eV below the conduction-band bottom. That isn't among the levels above, since the state at a charge of −1 misses being stable by 0.16 eV where it comes nearest. In that state, with one unpaired electron and 89% of the atoms' spin on two O, it has 7 O at 2.33 to 2.47 Å, where Zr had 7 O at 2.04 to 2.29 Å.", "HSE06 often makes so wide a gap too narrow, by a few tenths of an eV or, in the widest, by over 2 eV, so levels may lie further from one edge or both than is given, and one just inside the true gap may be missed.", "The search can miss holes that are trapped on separate anions, and the hybrid was given a further start for them only where its notes say so, on one choice of atoms. So a state with several holes may lie lower than any here, by some tenths of an eV or more, which would move or add levels on the valence band's side."], "on DD-RSH-CAM": ["Our DFT code then relaxed the perfect cell and six of the defect's structures in DD-RSH-CAM, on the same lattice. The perfect cell's atoms moved by up to 0.06 Å, which gained 0.20 eV, and the defect's structures were given the same moves beforehand. The valence-band top and the gap of 6.48 eV are DD-RSH-CAM's by our DFT code for the crystal's own cell, whose atoms were relaxed likewise, but on a k-mesh and with its symmetry kept. That widened the gap by 0.08 eV. DD-RSH-CAM's share of exact exchange falls from 100% at short range to 20% at long range, which is the inverse of the crystal's electronic permittivity, and is half way between at 0.3 Å. Where a band edge is made of d levels whose shell isn't full, DD-RSH-CAM's gap can be far too wide: by 1 to 3 eV in the monoxides from MnO to NiO (Liu et al., 2020, J. Phys.: Condens. Matter 32, 015502). In our tests it is 0.7 eV too wide in TiO₂, whose shell is empty, and in LiCoO₂, whose cobalt has no moment, it is 6.5 eV where HSE06 gives 4.2.", "The study in r²SCAN has these doubts. At a charge of +1, but for the move of the valence-band top to HSE06's, holes are bound hardly more deeply than in the perfect crystal, if at all, and may lie on the host. So that charge isn't counted. At a charge of +2, some of the holes are in a bond between the host's own O atoms. In r²SCAN the lowest such bond that we found in the perfect crystal, calculated likewise, has its own level (+2/0) 0.56 eV above the valence-band top. The defect's state in r²SCAN lies about as low as it would with such holes in such bonds far away, so they are taken as the host's, and that method counts no charge from +2 up. By this method a hole also traps itself in the perfect crystal, by 0.52 eV, so no more than the rest of its depth binds it to the defect. Whether a charge more positive than 0 is stable isn't known, since that turns on an energy that this method can't give. The hybrid started only from its structures, so a level beside a charge of +1 isn't settled here either.", "At a charge of +2, some of the holes are in a bond between the host's own O atoms. In DD-RSH-CAM the lowest such bond that we found in the perfect crystal, calculated likewise, has its own level (+2/0) 1.41 eV above the valence-band top. The defect's state in DD-RSH-CAM lies 0.16 eV higher than it would with such holes in such bonds far away, so they are taken as the host's, and that method counts no charge from +2 up. Whether a charge more positive than +1 is stable isn't known.", "At each structure's end our DFT code searched for a lower electronic state, with the net spin free. The atoms were held in that search, so it can miss a state that is lower only once they have moved. For the states that count it found none more than 0.03 eV lower.", "With r²SCAN, VASP also relaxed the states that are stable or nearly so in a larger supercell, of 192 atoms whose images lie 14.4 Å apart, and corrected them likewise. That changed their energies by +0.15 eV at +2, −0.05 eV at +1, −0.07 eV at 0, −0.01 eV at −1 and −0.06 eV at −2. DD-RSH-CAM wasn't run in that cell, and its energies at those charges are given the same changes. A still larger cell might move a level by up to as much again, either way. Any other charge takes the change of the nearest one that was repeated without a trapped carrier. Where its own hole is spread and not trapped, that state takes the change of the one without it.", "As the Fermi level rises through the gap, the defect's charge seems to go from +2 to +1, then 0, then −2. (+2/+1) isn't settled, and came out 1.21 eV above the valence-band top and 5.27 eV below the conduction-band bottom. (+1/0) isn't settled, and came out 1.45 eV above the valence-band top and 5.03 eV below the conduction-band bottom. (0/−2) lies 1.81 eV above the valence-band top and 4.67 eV below the conduction-band bottom. It takes more than one electron at once (negative U), and there the charge −1 lies 0.11 eV higher.", "Counting from the valence-band top, the study from r²SCAN's energies, in HSE06's gap of 5.5 eV, has (+2/+1) at 0.37 eV; (+1/0) at 0.78 eV; (0/−1) unsettled at 0.86 eV; (−1/−2) at 1.19 eV. That puts (+2/+1) 5.13 eV, (+1/0) 4.72 eV and (−1/−2) 4.31 eV below HSE06's conduction-band bottom. That study's energy at a charge of −1 isn't plain r²SCAN's, whose self-interaction tends to spread a carrier. The trapped hole's energy is taken from its orbital, as calculated in the same structure without that carrier. Not all of that study's levels are settled.", "At a charge of −2, it has 7 O at 2.27 to 2.49 Å, where Zr had 7 O at 2.03 to 2.33 Å. At a charge of 0, it has 6 O at 2.26 to 2.47 Å, where Zr had 7 O at 2.03 to 2.33 Å (of which 1 O is now 3.04 Å away), and one O atom has moved 0.9 Å away from the defect's site, and two O have formed a bond of 1.45 Å. At a charge of +1, with one unpaired electron and 69% of the atoms' spin on one O, it has 6 O at 2.26 to 2.44 Å, where Zr had 7 O at 2.03 to 2.33 Å (of which 1 O is now 3.03 Å away), and one O atom has moved 0.9 Å away from the defect's site, and two O have formed a bond of 1.45 Å. At a charge of +2, it has 8 O at 2.26 to 2.72 Å, where Zr had 7 O at 2.03 to 2.33 Å, and one O atom has moved 1.6 Å off its site, and two O have formed a bond of 1.40 Å.", "The defect's own relaxation in DD-RSH-CAM gained 0.44 eV at +2, 0.17 eV at +1, 0.11 eV at 0, 0.07 eV at −1 and 0.04 eV at −2. With self-interaction taken out, the study in r²SCAN traps a hole 1.19 eV from the valence-band top, at a charge of −1. Methods can differ by half an eV or more on such a carrier, even on one structure.", "The following capture's numbers are only for information, and aren't settled, since one of its two states isn't counted as stable. At a charge of 0 the defect can capture an electron from the conduction-band bottom, which frees 4.56 eV. Its luminescence isn't settled, since a carrier has a wide orbital, which in so small a cell gains too much by exchange with itself, so these numbers are only for information. The atoms then move, by 6.7 amu^½ Å in mass-weighted distance, and give 4.24 eV to phonons, so the emission peaks at 0.32 eV. Of that relaxation, 0.24 eV is the correction for the cell's size, mostly for the ions' polarisation beyond it. The motion and its forces are only those within the cell. By the forces that set off that motion, the phonons' mean energy is 51 meV, and so the Huang–Rhys factor is 83. That makes the band 1.10 eV wide at half its height in the cold, and 1.26 eV at 300 K. The two states' parabolas cross 0.01 eV up, which is the classical barrier to capture without light. Any error in DD-RSH-CAM's gap passes into these energies. This capture is at the level (0/−1), 1.92 eV above the valence-band top and 4.56 eV below the conduction-band bottom. That isn't among the levels above, since the state at a charge of −1 misses being stable by 0.11 eV where it comes nearest. In that state, with one unpaired electron and 90% of the atoms' spin on two O, it has 7 O at 2.33 to 2.48 Å, where Zr had 7 O at 2.03 to 2.33 Å.", "The search can miss holes that are trapped on separate anions, and the hybrid was given a further start for them only where its notes say so, on one choice of atoms. So a state with several holes may lie lower than any here, by some tenths of an eV or more, which would move or add levels on the valence band's side."]}, "run_times": ["HSE06 single point, with a search for lower states, in our DFT code, 2 runs (96 atoms): 512 to 854 s each on 8 vCPUs (AMD EPYC, Intel Xeon).", "HSE06 relaxation, with a search for lower states, in our DFT code, 7 runs (96 atoms): 405 to 3,257 s each on 8 vCPUs (AMD EPYC, Intel Xeon).", "HSE06 band edges of the host in our DFT code (12 atoms): 16 s on 16 vCPUs (AMD EPYC).", "HSE06 relaxation of the host's own cell in our DFT code (12 atoms): 37 s on 8 vCPUs (AMD EPYC).", "HSE06 band edges of the host in our DFT code (12 atoms): 73 s on 8 vCPUs (Intel Xeon).", "DD-RSH-CAM single point, with a search for lower states, in our DFT code, 2 runs (96 atoms): 825 to 2,645 s each on 8 vCPUs (AMD EPYC, Intel Xeon).", "DD-RSH-CAM relaxation, with a search for lower states, in our DFT code, 7 runs (96 atoms): 855 to 6,550 s each on 8 vCPUs (AMD EPYC, Intel Xeon).", "DD-RSH-CAM band edges of the host in our DFT code (12 atoms): 26 s on 16 vCPUs (AMD EPYC).", "DD-RSH-CAM relaxation of the host's own cell in our DFT code (12 atoms): 79 s on 8 vCPUs (AMD EPYC).", "DD-RSH-CAM band edges of the host in our DFT code (12 atoms): 36 s on 8 vCPUs (AMD EPYC).", "HSE06 single point of a reference in our DFT code, 2 runs (1 to 2 atoms): 17 to 41 s each on 8 vCPUs (AMD EPYC).", "r²SCAN single point, with a search for lower states, in our DFT code, 6 runs (96 atoms): 89 to 129 s each on 8 vCPUs (AMD EPYC, Intel Xeon).", "r²SCAN single point of a reference in our DFT code, 2 runs (1 to 2 atoms): 3 to 8 s each on 8 vCPUs (AMD EPYC).", "G₀W₀ of the host in our DFT code (12 atoms): 18 s on 16 vCPUs (AMD EPYC).", "G₀W₀ of a doped supercell in our DFT code, 2 runs (96 atoms): 158 to 183 s each on 16 vCPUs (Intel Xeon)."]}